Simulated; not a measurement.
{"series": "Monolayers with Y on the site of a cation beside H as an adatom", "what_changes": "the host", "about": "These values are gathered from the members' own records, and the series may have further members that aren't given here. A pair of members is compared in the methods that have both. The methods disagree on it if two put it in opposite orders, each by more than any stated margin, and it's otherwise too close to tell if one is within that margin. Signs are counted likewise. A percentage is null where the mean size is within the margin. Agreement between methods doesn't show that they're right.", "quantities": [{"quantity": "the neutral defect's formation energy, with every element from its own phase, in eV", "methods_and_checks": ["Plane-wave DFT, of single defects or pairs in free-standing monolayers, in cells of 72 to 252 sites at Γ, with no spin–orbit coupling. Each charge's lowest shape and spin was searched for, and charged cells are corrected to a lone defect. HSE06, r²SCAN+rVV10 and rev-vdW-DF2 are relaxed on their own lattices. The screened hybrid, whose exact exchange follows the sheet's screening, is a single point on HSE06's structure. X_Y is X on a site of Y, v a vacancy, ad an adatom and i an interstitial. The levels missed their lab check, by about 15% of the gap against 12 that were measured on substrates, and ordered those no better than chance. HSE06's type of doping was right in 24 of 26 cases. No formation energy was checked against a measurement."], "members": [{"member": "Y_Mo–H_ad in MoS₂", "note": "At the charge 0 the same atoms were 0.1 eV lower as another defect, in HSE06, which isn't counted.", "HSE06": 1.43, "r²SCAN+rVV10": 1.0, "rev-vdW-DF2": 1.21}, {"member": "Y_W–H_ad in WS₂", "note": "At the charge 0 the same atoms were 0.4 eV lower as another defect, in HSE06, which isn't counted.", "HSE06": 1.37, "r²SCAN+rVV10": 0.96, "rev-vdW-DF2": 1.14}, {"member": "Y_Mo–H_ad in MoSe₂", "note": "At the charge 0 the same atoms were 0.7 eV lower as another defect, in HSE06, which isn't counted.", "HSE06": 0.87, "r²SCAN+rVV10": 0.56, "rev-vdW-DF2": 0.79}, {"member": "Y_Mo–H_ad in MoTe₂", "note": "At the charge 0 the same atoms were 1.0 eV lower as another defect, in HSE06, which isn't counted.", "HSE06": -0.03, "r²SCAN+rVV10": -0.25, "rev-vdW-DF2": -0.01}], "agreement": {"margin": 0.1, "all methods": {"on_each_member's_sign": {"agree": 3, "disagree": 0, "too_close_to_tell": 1}, "on_each_pair's_order": {"agree": 5, "disagree": 0, "too_close_to_tell": 1}}, "r²SCAN+rVV10 against HSE06": {"on_each_member's_sign": {"agree": 3, "disagree": 0, "too_close_to_tell": 1}, "on_each_pair's_order": {"agree": 5, "disagree": 0, "too_close_to_tell": 1}, "mean_difference": -0.343, "mean_absolute_difference_as_percent_of_the_mean_size": 37.0, "mean_absolute_difference_in_changes_between_members_as_percent_of_their_mean_size": 15.0}, "rev-vdW-DF2 against HSE06": {"on_each_member's_sign": {"agree": 3, "disagree": 0, "too_close_to_tell": 1}, "on_each_pair's_order": {"agree": 5, "disagree": 0, "too_close_to_tell": 1}, "mean_difference": -0.128, "mean_absolute_difference_as_percent_of_the_mean_size": 14.9, "mean_absolute_difference_in_changes_between_members_as_percent_of_their_mean_size": 18.2}}}, {"quantity": "the (+1/0) level, in eV above the middle of each method's own gap", "methods_and_checks": ["Plane-wave DFT, of single defects or pairs in free-standing monolayers, in cells of 72 to 252 sites at Γ, with no spin–orbit coupling. Each charge's lowest shape and spin was searched for, and charged cells are corrected to a lone defect. HSE06, r²SCAN+rVV10 and rev-vdW-DF2 are relaxed on their own lattices. The screened hybrid, whose exact exchange follows the sheet's screening, is a single point on HSE06's structure. X_Y is X on a site of Y, v a vacancy, ad an adatom and i an interstitial. The levels missed their lab check, by about 15% of the gap against 12 that were measured on substrates, and ordered those no better than chance. HSE06's type of doping was right in 24 of 26 cases. No formation energy was checked against a measurement."], "members": [{"member": "Y_Mo–H_ad in MoS₂", "note": "HSE06's gap is 2.22 eV. At the charge 0 the same atoms were 0.1 eV lower as another defect, in HSE06, which isn't counted.", "HSE06": -0.98, "screened hybrid": -0.97, "r²SCAN+rVV10": -0.98, "rev-vdW-DF2": -1.03}, {"member": "Y_W–H_ad in WS₂", "note": "HSE06's gap is 2.36 eV. At the charge +1 the same atoms were 0.4 eV lower as another defect, in r²SCAN+rVV10's rough search, which isn't counted. At the charge 0 the same atoms were 0.4 eV lower as another defect, in HSE06, which isn't counted.", "HSE06": -1.14, "screened hybrid": -1.11, "r²SCAN+rVV10": -1.09, "rev-vdW-DF2": -1.12}, {"member": "Y_Mo–H_ad in MoSe₂", "note": "HSE06's gap is 1.98 eV. At the charge +1 the same atoms were 0.7 eV lower as another defect, in r²SCAN+rVV10's rough search, which isn't counted. At the charge 0 the same atoms were 0.7 eV lower as another defect, in HSE06, which isn't counted.", "HSE06": -0.93, "screened hybrid": -0.91, "r²SCAN+rVV10": -0.88, "rev-vdW-DF2": -0.95}, {"member": "Y_Mo–H_ad in MoTe₂", "note": "HSE06's gap is 1.57 eV. At the charge 0 the same atoms were 1.0 eV lower as another defect, in HSE06, which isn't counted.", "HSE06": -0.73, "screened hybrid": -0.69, "r²SCAN+rVV10": -0.68, "rev-vdW-DF2": -0.7}], "agreement": {"margin": 0.1, "all methods": {"on_each_member's_sign": {"agree": 4, "disagree": 0}, "on_each_pair's_order": {"agree": 4, "disagree": 0, "too_close_to_tell": 2}}, "screened hybrid against HSE06": {"on_each_member's_sign": {"agree": 4, "disagree": 0}, "on_each_pair's_order": {"agree": 5, "disagree": 0, "too_close_to_tell": 1}, "mean_difference": 0.025, "mean_absolute_difference_as_percent_of_the_mean_size": 2.6, "mean_absolute_difference_in_changes_between_members_as_percent_of_their_mean_size": 7.8}, "r²SCAN+rVV10 against HSE06": {"on_each_member's_sign": {"agree": 4, "disagree": 0}, "on_each_pair's_order": {"agree": 5, "disagree": 0, "too_close_to_tell": 1}, "mean_difference": 0.0375, "mean_absolute_difference_as_percent_of_the_mean_size": 4.0, "mean_absolute_difference_in_changes_between_members_as_percent_of_their_mean_size": 11.7}, "rev-vdW-DF2 against HSE06": {"on_each_member's_sign": {"agree": 4, "disagree": 0}, "on_each_pair's_order": {"agree": 4, "disagree": 0, "too_close_to_tell": 2}, "mean_difference": -0.005, "mean_absolute_difference_as_percent_of_the_mean_size": 3.2, "mean_absolute_difference_in_changes_between_members_as_percent_of_their_mean_size": 21.9}}}, {"quantity": "the (0/-1) level, in eV above the middle of each method's own gap", "methods_and_checks": ["Plane-wave DFT, of single defects or pairs in free-standing monolayers, in cells of 72 to 252 sites at Γ, with no spin–orbit coupling. Each charge's lowest shape and spin was searched for, and charged cells are corrected to a lone defect. HSE06, r²SCAN+rVV10 and rev-vdW-DF2 are relaxed on their own lattices. The screened hybrid, whose exact exchange follows the sheet's screening, is a single point on HSE06's structure. X_Y is X on a site of Y, v a vacancy, ad an adatom and i an interstitial. The levels missed their lab check, by about 15% of the gap against 12 that were measured on substrates, and ordered those no better than chance. HSE06's type of doping was right in 24 of 26 cases. No formation energy was checked against a measurement."], "members": [{"member": "Y_Mo–H_ad in MoS₂", "note": "HSE06's gap is 2.22 eV. At the charge 0 the same atoms were 0.1 eV lower as another defect, in HSE06, which isn't counted.", "HSE06": -0.09, "screened hybrid": -0.07, "r²SCAN+rVV10": -0.04, "rev-vdW-DF2": -0.04}, {"member": "Y_W–H_ad in WS₂", "note": "HSE06's gap is 2.36 eV. At the charge 0 the same atoms were 0.4 eV lower as another defect, in HSE06, which isn't counted. At the charge -1 the same atoms were 0.4 eV lower as another defect, in r²SCAN+rVV10's rough search, which isn't counted.", "HSE06": -0.2, "screened hybrid": -0.17, "r²SCAN+rVV10": -0.12, "rev-vdW-DF2": -0.12}, {"member": "Y_Mo–H_ad in MoSe₂", "note": "HSE06's gap is 1.98 eV. At the charge 0 the same atoms were 0.7 eV lower as another defect, in HSE06, which isn't counted. At the charge -1 the same atoms were 0.6 eV lower as another defect, in r²SCAN+rVV10's rough search, which isn't counted.", "HSE06": -0.19, "screened hybrid": -0.17, "r²SCAN+rVV10": -0.14, "rev-vdW-DF2": -0.17}, {"member": "Y_Mo–H_ad in MoTe₂", "note": "HSE06's gap is 1.57 eV. At the charge -1, r²SCAN+rVV10 has another shape or spin than HSE06, and rev-vdW-DF2 starts from that. At the charge 0 the same atoms were 1.0 eV lower as another defect, in HSE06, which isn't counted. At the charge -1 the same atoms were 0.9 eV lower as another defect, in r²SCAN+rVV10's rough search, which isn't counted.", "HSE06": -0.15, "screened hybrid": -0.11, "r²SCAN+rVV10": -0.1, "rev-vdW-DF2": -0.11}], "agreement": {"margin": 0.1, "all methods": {"on_each_member's_sign": {"agree": 2, "disagree": 0, "too_close_to_tell": 2}, "on_each_pair's_order": {"agree": 0, "disagree": 0, "too_close_to_tell": 6}}, "screened hybrid against HSE06": {"on_each_member's_sign": {"agree": 3, "disagree": 0, "too_close_to_tell": 1}, "on_each_pair's_order": {"agree": 0, "disagree": 0, "too_close_to_tell": 6}, "mean_difference": 0.0275, "mean_absolute_difference_as_percent_of_the_mean_size": 17.5, "mean_absolute_difference_in_changes_between_members_as_percent_of_their_mean_size": null}, "r²SCAN+rVV10 against HSE06": {"on_each_member's_sign": {"agree": 2, "disagree": 0, "too_close_to_tell": 2}, "on_each_pair's_order": {"agree": 0, "disagree": 0, "too_close_to_tell": 6}, "mean_difference": 0.0575, "mean_absolute_difference_as_percent_of_the_mean_size": 36.5, "mean_absolute_difference_in_changes_between_members_as_percent_of_their_mean_size": null}, "rev-vdW-DF2 against HSE06": {"on_each_member's_sign": {"agree": 3, "disagree": 0, "too_close_to_tell": 1}, "on_each_pair's_order": {"agree": 0, "disagree": 0, "too_close_to_tell": 6}, "mean_difference": 0.0475, "mean_absolute_difference_as_percent_of_the_mean_size": 30.2, "mean_absolute_difference_in_changes_between_members_as_percent_of_their_mean_size": null}}}]}